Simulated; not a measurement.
{"formula": "La4Bi2PSe", "space_group": "P2/m", "property": "Bader charges", "method": {"name": "r²SCAN+rVV10, with Bader's analysis of the density", "program": "our DFT code", "known_error": "In our tests on over 100 crystals, our DFT code's and VASP's mean charges of an element differed by 0.01 e in the median, and by about 0.3 e at most, in perchlorates, where our DFT code's match a calculation with all the electrons."}, "notes": ["A Bader charge is not an oxidation state: in a salt it's usually smaller, and in an alloy it also counts how the atoms share the space.", "Our own script averages the atoms' charges, and gives any maximum of the density on a bond between two like atoms of a non-metal or metalloid to those atoms.", "Electrons between the atoms, as in an electride, count as an atom's unless the density has a maximum there.", "The values leave out spin–orbit coupling."], "values": {"mean_charges_e": {"La": 1.59, "Bi": -1.55, "P": -1.82, "Se": -1.44}, "mean_basin_volumes_Å3": {"La": 24.1, "Bi": 44.5, "P": 35.0, "Se": 34.9}}, "structure": {"cell": {"a": 7.759, "b": 4.477, "c": 7.779, "beta": 109.26}, "sites": [["La", "2m", 0.2363, 0, 0.7284], ["La", "2n", 0.2487, 0.5, 0.2676], ["Bi", "1a", 0, 0, 0], ["Bi", "1e", 0.5, 0.5, 0], ["P", "1f", 0, 0.5, 0.5], ["Se", "1g", 0.5, 0, 0.5]], "relaxed_in": "r²SCAN+rVV10", "starting_structure": "a calculated one from the Alexandria database"}, "ground_state": {"method": "r²SCAN+rVV10", "program": "our DFT code", "energy_above_hull_meV_per_atom": 51, "magnetic_order": "none"}, "run_times": {"this_property": ["Our DFT code, r²SCAN+rVV10 single point with Bader charges (8 atoms, 336 k-points): 21 s on 16 vCPUs (AMD EPYC)."]}}